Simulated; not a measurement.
{"formula": "KLiHgTe2", "space_group": "I-4m2", "property": "relaxed structure and formation energy", "method": {"name": "r²SCAN+rVV10", "program": "dft"}, "notes": ["A learned potential took the relaxation's first steps, and DFT finished it. No distortion of lower symmetry was looked for, except any that an order of spins or orbitals brings, so the crystal may be unstable against one.", "The values with spin–orbit coupling rest on a further run, with no atom moved. All the others leave it out.", "The hull is built from a list of measured and predicted phases of these elements, in the same method. Most of those were relaxed by a learned potential and then loosely by DFT, which in a few left the potential's cell as it was.", "Our list of phases has no other structure of this formula, so none was compared.", "Without spin–orbit coupling, a narrow gap in r²SCAN+rVV10 of a compound of Sb, Te, Hg or Tl can be too wide as well as too narrow.", "With spin–orbit coupling a gap in r²SCAN+rVV10 is usually too narrow, so it needn't be nearer the real one than the gap without."], "structure": {"cell": {"a": 4.499, "c": 15.027}, "sites": [["K", "2a", 0, 0, 0], ["Li", "2c", 0, 0.5, 0.25], ["Hg", "2d", 0, 0.5, 0.75], ["Te", "4e", 0, 0, 0.3674]], "relaxed_in": "r²SCAN+rVV10", "before_relaxation": {"source": "a calculated one from the Alexandria database", "space_group": "I-4m2", "cell": {"a": 4.584, "c": 15.168}, "sites": [["K", "2a", 0, 0, 0], ["Li", "2c", 0, 0.5, 0.25], ["Hg", "2d", 0, 0.5, 0.75], ["Te", "4e", 0, 0, 0.367]]}}, "values": {"formation_energy_eV_per_atom": -0.854, "energy_above_hull_meV_per_atom": 0, "cohesive_energy_eV_per_atom": 2.51, "band_gap_eV": 0.99, "gap_is_direct": true, "least_direct_gap_eV": 0.99, "density_g_per_cm3": 5.48, "volume_Å3_per_atom": 30.41, "magnetic_order": "none", "formation_energy_with_spin_orbit_eV_per_atom": -0.86, "band_gap_with_spin_orbit_eV": 0.82, "least_direct_gap_with_spin_orbit_eV": 0.82, "dimensions_of_bonding": 3, "is_polar": false, "nearest_neighbours_Å": {"Hg–Te": 2.86, "Li–Te": 2.86, "K–Te": 3.75}, "neighbours": {"K": "8 Te at 3.75 Å [KTe₈ cube]", "Li": "4 Te at 2.86 Å and 4 Hg at 3.18 Å [LiTe₄ tetrahedron, angles 104 to 112°]", "Hg": "4 Te at 2.86 Å and 4 Li at 3.18 Å [HgTe₄ tetrahedron, angles 104 to 112°]", "Te": "2 Li at 2.86 Å, 2 Hg at 2.86 Å and 4 K at 3.75 Å"}, "lowest_mixture_of_other_formulas": [{"formula": "K2Hg3Te4", "space_group": "Pbcn", "share_of_atoms": 0.6, "formation_energy_eV_per_atom": -0.582, "structure_is_by_analogy": true}, {"formula": "Li2Te", "space_group": "Fm-3m", "share_of_atoms": 0.2, "formation_energy_eV_per_atom": -1.178, "structure_is_from": "the Materials Project"}, {"formula": "KLiTe", "space_group": "P4/nmm", "share_of_atoms": 0.2, "formation_energy_eV_per_atom": -1.26, "structure_is_from": "the Materials Project"}], "energy_above_that_mixture_meV_per_atom": -17}, "notes_on_the_results": {"notes": ["Through its 4 Te, Li shares edges with 4 Hg, and corners with 4 Li (Li–Te–Li 104°). Through its 4 Te, Hg shares edges with 4 Li, and corners with 4 Hg (Hg–Te–Hg 104°). That count leaves out K.", "The formation energy is relative to bcc K, bcc Li, solid Hg and trigonal Te.", "The relaxed crystal is itself among the listed phases, one from Alexandria.", "No moments survive from a start with parallel spins.", "The band gap is direct, at Γ."], "on_the_method": {"known_error": "On compounds with a large volume per atom in our tests, it missed measured formation enthalpies by 0.06 eV per atom and volumes by 1.7% on average. Its competing phases and elements may have used any of our builds. Put on one zero, their energies agreed within 0.13 meV per atom in nine of ten, but about one magnetic run in fifty ended in another state."}}, "run_times": {"relaxation_and_ground_state": ["The learned potential PET-MAD, first guess at the structure, which DFT may not use (5 atoms): 10 s on 4 vCPUs (AMD EPYC).", "r²SCAN+rVV10 single point, 4 runs (5 atoms): from 9 s (72 k-points) to 13 s (288 k-points) on 4 vCPUs (Intel Xeon), summing to 45 s.", "r²SCAN+rVV10 relaxation (5 atoms, 147 k-points, 5 steps): 17 s on 4 vCPUs (Intel Xeon).", "r²SCAN+rVV10 single point with band energies, 2 runs (5 atoms, 147 k-points): 14 s (bands at 11 k-points) and 18 s (bands at 87 k-points) on 4 vCPUs (Intel Xeon).", "r²SCAN+rVV10+SOC single point with band energies (5 atoms, 72 k-points, bands at 9 k-points): 21 s on 4 vCPUs (Intel Xeon).", "r²SCAN+rVV10+SOC single point with band energies (5 atoms, 72 k-points, with a search for the band edges over many further k-points): 9 s on 16 vCPUs (Intel Xeon).", "Together these used 11 vCPU-minutes."]}}